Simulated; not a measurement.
{"formula": "PdIn", "space_group": "Pm-3m", "property": "sound speeds, the Debye temperature, and rough estimates of the thermal conductivity", "method": {"name": "Christoffel's equation for sound, starting from the crystal as relaxed in BLYP", "program": "dft", "run_in": "BLYP", "by_quantity": ["Debye temperature, longitudinal speed of sound, transverse speed of sound: BLYP, from the elastic constants"], "in_general": "The elastic constants, from strained cells in the ground state's own method, give the speeds and the Debye temperature. Cahill's model gives the conductivity of a glass, and Slack's formula a rough one for the crystal, with no scattering calculated and the anharmonicity guessed from Poisson's ratio. In our test on 51 measured crystals, with r²SCAN's elastic constants, Slack's was typically off by a factor of 2.6, either way. The ground state's own program gives the stresses. Our own scripts fit the elastic constants to them, and apply the published formulas."}, "structure": {"cell": {"a": 3.39}, "sites": [["Pd", "1a", 0, 0, 0], ["In", "1b", 0.5, 0.5, 0.5]], "relaxed_in": "BLYP", "starting_structure": "a calculated one from the Materials Project"}, "values": {"longitudinal_sound_speed_of_a_polycrystal_in_km/s": 3.33, "shear_sound_speed_of_a_polycrystal_in_km/s": 1.29, "Debye_mean_of_the_sound_speeds_in_km/s": 1.46, "highest_sound_speed_in_any_direction_in_km/s": 3.42, "lowest_sound_speed_in_any_direction_in_km/s": 1.07, "acoustic_impedance_of_a_polycrystal_in_MRayl": 31.4, "Debye_temperature_from_the_elastic_constants_in_K": 161, "least_lattice_thermal_conductivity_at_300_K_by_Cahill's_model_in_W/(m_K)": 0.44, "lattice_thermal_conductivity_at_300_K_by_Slack's_formula_in_W/(m_K)": null}, "notes_on_the_results": {"notes": ["Sound, from the elastic constants by the DFT code's BLYP: in a polycrystal 3.33 km/s lengthwise and 1.29 in shear, from a bulk modulus of 83.6 GPa, a shear modulus of 15.7 GPa and a density of 9.43 g/cm³. Its acoustic impedance is 31.4 MRayl.", "The three waves' speeds in km/s are 3.22, 1.47 and 1.47 along a. Over all directions they range from 1.07 to 3.42.", "Debye temperature: 161 K, from a mean speed of 1.46 km/s, which is over the single crystal's directions and weights the slowest waves most.", "Cahill's model gives 0.44 W/(m K) at 300 K for the conductivity that its lattice would have as a glass, which is roughly the least that it could have.", "In BLYP it is a metal, whose electrons carry and scatter heat, so Slack's estimate is left out."]}, "run_times": {"this_calculation": ["BLYP relaxation in a fixed cell for the elastic constants, 2 runs (2 atoms, 24×24×24 k-mesh, 1 step): 4 to 5 s each on 16 vCPUs (AMD EPYC)."]}}